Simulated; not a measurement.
{"formula": "Li3Pd3Al2", "space_group": "R3m", "property": "electric field gradients and quadrupole couplings", "method": {"name": "r²SCAN", "program": "our DFT code", "known_error": "In our tests on 74 crystals, 83 quadrupole couplings of various elements lay typically 10% from the measured ones, and within 25% four times in five, though small ones can be far off."}, "notes": ["The gradients are for atoms at rest. Vzz is the tensor's principal value of largest size. A coupling is the size of eQVzz/h, for the isotope's tabulated quadrupole moment Q (Stone, IAEA, INDC(NDS)-0833, 2021). A site's number counts its element's sites in the structure's order."], "caution": "Some of these results are doubtful; see the notes after them.", "values": {"sites": {"Li1": {"Vzz_1e21_V_per_m2": 0.07, "asymmetry": 0.0, "isotope": "7Li", "quadrupole_coupling_size_MHz": 0.065, "highest_NQR_line_MHz": 0.033}, "Li2": {"Vzz_1e21_V_per_m2": 0.02}, "Li3": {"Vzz_1e21_V_per_m2": -0.09, "asymmetry": 0.0, "isotope": "7Li", "quadrupole_coupling_size_MHz": 0.087, "highest_NQR_line_MHz": 0.043}, "Pd1": {"Vzz_1e21_V_per_m2": null}, "Pd2": {"Vzz_1e21_V_per_m2": -1.57, "asymmetry": 0.0, "isotope": "105Pd", "quadrupole_coupling_size_MHz": 25.1, "highest_NQR_line_MHz": 7.52}, "Pd3": {"Vzz_1e21_V_per_m2": -2.26, "asymmetry": 0.0, "isotope": "105Pd", "quadrupole_coupling_size_MHz": 36.0, "highest_NQR_line_MHz": 10.8}, "Al1": {"Vzz_1e21_V_per_m2": 0.89, "asymmetry": 0.0, "Vzz_axis": "along c (along its bonds to Li and Pd)", "isotope": "27Al", "quadrupole_coupling_size_MHz": 3.16, "highest_NQR_line_MHz": 0.948}, "Al2": {"Vzz_1e21_V_per_m2": -1.01, "asymmetry": 0.0, "Vzz_axis": "along c (towards a neighbouring Pd)", "isotope": "27Al", "quadrupole_coupling_size_MHz": 3.58, "highest_NQR_line_MHz": 1.08}}}, "structure": {"cell": {"a": 4.247, "c": 20.993}, "sites": [["Li", "3a", 0, 0, 0], ["Li", "3a", 0, 0, 0.1269], ["Li", "3a", 0, 0, 0.4994], ["Pd", "3a", 0, 0, 0.3754], ["Pd", "3a", 0, 0, 0.624], ["Pd", "3a", 0, 0, 0.8748], ["Al", "3a", 0, 0, 0.2534], ["Al", "3a", 0, 0, 0.747]], "relaxed_in": "r²SCAN", "starting_structure": "a calculated one from the Alexandria database"}, "ground_state": {"method": "r²SCAN", "program": "our DFT code", "energy_above_hull_meV_per_atom": 0, "magnetic_order": "none"}, "notes_on_the_results": {"notes": ["In 10²¹ V/m², Vzz comes out as −0.31 (asymmetry 0.00) at Pd1. That isn't given as a value, since it changes much with the k-points.", "By Löwdin's projections, Al1's p orbital along the axis of Vzz holds 0.77 electrons, and the two across it 0.81 each on average; Al2's p orbital along the axis of Vzz holds 0.91 electrons, and the two across it 0.84 each on average. These counts move charge from anions to cations, so they compare only between sites with like neighbours, and to about 0.03 electron. In our tests an imbalance of under 0.2 electron followed the gradient poorly.", "The gradient at Pd2 and Pd3 is what is left of large parts that cancel. In our repeats of gradients over 0.3 × 10²¹ V/m² that passed our other checks, our DFT code's and VASP's sizes differed by over a quarter at 3 of 36 sites of Pd and 12 of 55 of Pt.", "At Li1, Li2, Li3, Pd2 and Pd3, a coarser mesh of k-points may change the gradient by up to a quarter, or by 0.04 × 10²¹ V/m² where it is small.", "At Li2 the asymmetry comes out as 0.00, and 7Li's coupling and highest NQR line as 0.02 and 0.01 MHz. Only Vzz is given as a value, and it shows only that the gradient is near zero, since in a metal so small a one may be mostly the k-mesh's noise."]}, "run_times": {"this_property": ["Our DFT code, r²SCAN single point with electric field gradients (8 atoms, 4,000 k-points): 27 s on 16 vCPUs (Intel Xeon).", "Our DFT code, r²SCAN single point with electric field gradients (8 atoms, 1,728 k-points): 49 s on 4 vCPUs (Intel Xeon).", "Our DFT code, r²SCAN single point (8 atoms, 864 k-points): 33 s on 4 vCPUs (Intel Xeon).", "Together these used 13 vCPU-minutes."]}}